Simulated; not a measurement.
{"title": "Br* + H* → HBr(g), at facing atoms of two dimer rows (Ge–Br and Ge–H) on Ge(001)-2×1", "sort": "recombinative desorption", "process": "epitaxy on Ge from the vapour, or its doping, pretreatment or contamination", "equation": "Br* + H* → HBr(g)", "surface": "Ge(001)-2×1: rows of dimers, eight to a cell. It is clean but for the reacting site. The site is facing atoms of two dimer rows (Ge and Ge), of which the first bears Br and the second H. In the equation, * marks a group on the surface.", "series": [{"series": "recombinative desorption, as the reaction changes (crystal: Ge; face: (001)-2×1; cover of the other sites: none; site: facing atoms of two dimer rows)", "what_changes": "the reaction", "here": "Br* + H* → HBr(g), at facing atoms of two dimer rows (Ge–Br and Ge–H)"}, {"series": "recombinative desorption, as the crystal changes (reaction: Br* + H* → HBr(g); face: (001)-2×1; cover of the other sites: none; site: facing atoms of two dimer rows)", "what_changes": "the crystal", "here": "Ge, at facing atoms of two dimer rows (Ge–Br and Ge–H)"}, {"series": "recombinative desorption, as the site changes (reaction: Br* + H* → HBr(g); crystal: Ge; face: (001)-2×1; cover of the other sites: none)", "what_changes": "the site", "here": "at facing atoms of two dimer rows (Ge–Br and Ge–H)"}, {"series": "recombinative desorption, as the cover of the other sites changes (reaction: Br* + H* → HBr(g); crystal: Ge; face: (001)-2×1; at facing atoms of two dimer rows (Ge–Br and Ge–H))", "what_changes": "the cover of the other sites", "here": "none"}, {"series": "recombinative desorption, as the site's atoms change (reaction: Br* + H* → HBr(g); crystal: Ge; face: (001)-2×1; cover of the other sites: none; site: facing atoms of two dimer rows)", "what_changes": "the site's atoms", "here": "at facing atoms of two dimer rows (Ge–Br and Ge–H)"}], "method": {"slab": "The slab has 7 atomic layers, and was built at the bulk's r²SCAN+rVV10 lattice constants. Its lowest two layers are held, as is the underside's ending of H. The top's reconstruction and cover were chosen, and weren't tested against others. For this record DFT relaxed all but the 64 held atoms of the slab's 146 (Ge₁₁₂H₃₃Br), in a periodic cell of 16.00 by 16.00 Å at 90° (2.56 nm²) that is 25 Å high.", "dft": "Plane-wave PAW DFT in our DFT code, with a cutoff of 510 eV (around which the plane waves fade out), the single k-point (0.25, 0.25), Gaussian smearing of 0.02 eV and a dipole correction. Each gas is one molecule in a box, at the same cutoff. Structures were converged on r²SCAN+rVV10's own forces, to 0.03 eV/Å unless a doubt says otherwise, by our optimiser, in which a learned potential only chooses the next point. Each energy is then a single point with a search for lower electronic states, magnetic ones included. The values in HSE06-D3(BJ), rev-vdW-DF2 and RPBE are such single points on r²SCAN+rVV10's structures, and not those methods' own minima or saddles. RPBE has no dispersion term, so can put a state that dispersion binds, as it does a large adsorbed molecule, far too high.", "search": "Paths were searched with the potential PET-MAD (PET-MAD-S 1.6, learned from r²SCAN without spin), with D3(BJ) added. From 1 choice of reacting atoms it relaxed 80 poses with the bonds half made, tried to climb from 1 of them to saddles, and drove the bonds from 10 other starts, and found 5 paths, repeats included. One of the lowest paths was then tried in DFT. A lower path, or another reaction altogether, may exist.", "zero_point_terms": "They are harmonic, from the vibrations of 10 atoms at and around the reacting bonds, with all the others held. Each is for r²SCAN+rVV10's own states, and needn't suit a method whose value is between others."}, "known_errors": ["This sort of step missed our check against measurements. Against 6 measured barriers to the desorption of H₂ from Si, Ge and diamond, and of HCl and HBr from Ge, with zero-point terms added and the lowest of our mechanisms for each, r²SCAN+rVV10 was off by 0.33 eV on average (15% of their mean size), and too high in 4. On the same structures the error was 0.34 eV (15%) in HSE06-D3(BJ), 0.43 eV (19%) in rev-vdW-DF2, 0.49 eV (21%) in RPBE. Of 8 differences over 0.3 eV between those cases, r²SCAN+rVV10 had the right sign in 8, and was off by 0.63 eV (39%) on average. Most of the references rest on desorption peaks with an assumed prefactor, and are uncertain by about 15%. The largest misses, on diamond, are each for one mechanism. ", "In 94 random steps of this kind, a second search with two to four times the tries found a path more than 0.1 eV lower, or one with no barrier, in 6, where barriers averaged 1.0 eV. Six slower ones hadn't ended, and neither search can find a mechanism that wasn't among its routes.", "On our structures, mostly of non-metals, VASP's single points repeated 133 of r²SCAN+rVV10's barriers to 0.008 eV on average (1% of their mean size), and 159 reaction energies to 0.012 eV (1%). A finer k-mesh moved such values by under 0.01 eV on average (under 1%), and by 0.17 eV at most.", "Energies are electronic ones, extrapolated to no smearing, with no zero-point, thermal or entropy terms and no spin–orbit coupling. They hold for this slab and coverage, and the slab's size wasn't varied for this case."], "reacting_bonds": {"site_and_mechanism": "the two groups join and leave", "bonds_to_form": ["Br146–H145"], "bonds_to_break": ["Ge10–H145"], "bonds_free_to_break_or_stay": ["Ge11–Br146"]}, "outcome": "No saddle was found. The atoms were dragged into the product's bonding, and fell out of it when they were let go. So as far as it was followed, the step needs only the rise to the products apart. The rest of the way to the gas wasn't calculated.", "values": [{"quantity": "rise with no saddle", "definition": "The energy of the products apart less that of the surface before the step. r²SCAN+rVV10 found no saddle on the way. The other methods didn't test for one.", "eV": {"r²SCAN+rVV10": 1.83, "HSE06-D3(BJ)": 1.79, "rev-vdW-DF2": 1.51, "RPBE": 1.15}, "agreement": "The slab's 3 methods with dispersion span 0.32 eV, or 17% of r²SCAN+rVV10's value.", "zero_point_term_to_add_eV": {"r²SCAN+rVV10": -0.06}}, {"quantity": "reaction energy", "definition": "The energy of the products apart less that of the surface before the step. It's negative where the step releases energy. The surface after is the lowest of 3 relaxed forms.", "eV": {"r²SCAN+rVV10": 1.83, "HSE06-D3(BJ)": 1.79, "rev-vdW-DF2": 1.51, "RPBE": 1.15}, "agreement": "The slab's 3 methods with dispersion agree on the sign, and span 0.32 eV, or 17% of r²SCAN+rVV10's value. RPBE, without dispersion, has the same sign as r²SCAN+rVV10.", "zero_point_term_to_add_eV": {"r²SCAN+rVV10": -0.06}}], "states": {"about": "All of these are r²SCAN+rVV10's, unless a key names another method. An atom's number is its place in the cell, and a bonded neighbour is any atom within about 1.3 times the sum of the covalent radii, which at a saddle can be a mere contact. Energies count from the surface before the step, with any arriving gas far away. Stiff vibrations are the harmonic ones above 1300 cm⁻¹, of the atoms around the reacting bonds alone. Bader's charges are left out where their basins were doubtful, and on a slab with covalent bonds between like atoms, where their signs can mislead. Löwdin's are on another scale, and are too positive by the electrons that their orbitals miss, as their mean shows. A slab's gap and edges are those of the whole thin slab at its k-points, surface states and underside included, so they aren't the material's own. Those points omit Γ, so they can overstate even the slab's gap, and serve only to compare states. Where a molecule has no bound empty level, its LUMO is a state of its box. The dipole is the whole cell's, and is positive where its positive end is on top.", "in_order": [{"state": "the surface before the step", "is": "a minimum", "energy_eV": 0.0, "lengths_Å": {"Br146–H145": 4.12, "Ge10–H145": 1.53, "Ge11–Br146": 2.38}, "stiff_vibrations_per_cm": [2078], "bonded_neighbours_Å": {"Ge10": "H145 1.53, Ge22 2.45, Ge26 2.45, Ge9 2.50", "Ge11": "Br146 2.38, Ge27 2.47, Ge23 2.47, Ge12 2.60", "H145": "Ge10 1.53", "Br146": "Ge11 2.38"}, "loewdin_charges_e": {"Ge10": 0.13, "Ge11": 0.21, "H145": 0.01, "Br146": -0.26, "mean of all atoms": 0.03}, "gap_eV": {"r²SCAN+rVV10": 0.54, "HSE06-D3(BJ)": 0.87}, "band_edges_from_the_vacuum_eV": {"r²SCAN+rVV10": {"highest_filled": -5.25, "lowest_empty": -4.71}, "HSE06-D3(BJ)": {"highest_filled": -5.35, "lowest_empty": -4.49}}, "dipole_e_Å": -0.34}, {"state": "the path's start", "is": "a minimum", "energy_eV": 0.0, "lengths_Å": {"Br146–H145": 4.12, "Ge10–H145": 1.53, "Ge11–Br146": 2.37}}, {"state": "the path's end", "is": "no minimum, but the point to which the atoms were dragged", "energy_eV": 1.65, "lengths_Å": {"Br146–H145": 1.42, "Ge10–H145": 3.27, "Ge11–Br146": 4.51}}, {"state": "the surface after the step", "is": "a minimum", "bonded_neighbours_Å": {"Ge10": "Ge22 2.53, Ge26 2.53, Ge9 2.53", "Ge11": "Ge27 2.44, Ge23 2.44, Ge12 2.53"}, "loewdin_charges_e": {"Ge10": -0.09, "Ge11": 0.2, "mean of all atoms": 0.03}, "gap_eV": {"r²SCAN+rVV10": 0.72, "HSE06-D3(BJ)": 1.07}, "band_edges_from_the_vacuum_eV": {"r²SCAN+rVV10": {"highest_filled": -5.14, "lowest_empty": -4.41}, "HSE06-D3(BJ)": {"highest_filled": -5.23, "lowest_empty": -4.15}}, "dipole_e_Å": -0.1}, {"state": "the leaving gas", "is": "a molecule of HBr", "lengths_Å": {"Br146–H145": 1.42}, "stiff_vibrations_per_cm": [2637], "bonded_neighbours_Å": {"H145": "Br146 1.42", "Br146": "H145 1.42"}, "loewdin_charges_e": {"H145": 0.22, "Br146": -0.14, "mean of all atoms": 0.04}, "homo_lumo_gap_eV": {"r²SCAN+rVV10": 6.8, "HSE06-D3(BJ)": 7.32}}]}, "structures": {"about": "Positions in Å of the reacting groups and the atoms that hold them, with the vacuum along +z. The slab is periodic in its plane, so two bonded atoms may be printed a cell apart. The minima and saddles are r²SCAN+rVV10's.", "the path's start": "Ge9 0.76 8.00 14.92; Ge10 3.24 8.00 15.29; Ge11 8.82 8.00 15.28; Ge12 11.36 8.00 15.82; Ge22 3.96 6.01 14.07; Ge23 8.14 5.92 14.14; Ge26 3.96 10.00 14.06; Ge27 8.13 10.08 14.14; H145 3.59 8.00 16.78; Br146 7.68 8.00 17.36", "the surface after the step": "Ge9 0.99 8.00 14.91; Ge10 3.38 8.00 15.74; Ge11 8.99 8.00 14.91; Ge12 11.38 8.00 15.74; Ge22 3.91 6.13 14.13; Ge23 8.09 5.87 14.13; Ge26 3.91 9.87 14.13; Ge27 8.09 10.13 14.13"}, "run_times": ["relaxations with the learned potential PET-MAD and D3(BJ) (146 atoms): 74 s on 8 vCPUs (AMD EPYC).", "r²SCAN+rVV10 relaxation in our DFT code, with the learned potential PET-MAD choosing the steps, 9 runs (144 to 148 atoms): 102 to 762 s each on 16 vCPUs (AMD EPYC, Intel Xeon).", "r²SCAN+rVV10 single point in our DFT code, with a search for lower electronic states, 11 runs (144 to 146 atoms): 188 to 1,656 s each on 16 vCPUs (AMD EPYC, AMD EPYC 9755, Intel Xeon).", "search for the step's paths with the learned potential PET-MAD and D3(BJ) (146 atoms): 579 s on 16 vCPUs (Intel Xeon).", "r²SCAN+rVV10 search for saddles and their ends in our DFT code, with the learned potential PET-MAD choosing the steps (146 atoms): 8,263 s on 16 vCPUs (Intel Xeon).", "r²SCAN+rVV10 relaxation of a molecule in our DFT code, with the learned potential PET-MAD choosing the steps (2 atoms): 13 s on 8 vCPUs (AMD EPYC).", "r²SCAN+rVV10 single point of a molecule in our DFT code, with a search for lower electronic states (2 atoms): 18 s on 8 vCPUs (AMD EPYC 9755).", "rev-vdW-DF2 single point of a molecule in our DFT code, with a search for lower electronic states (2 atoms): 10 s on 8 vCPUs (AMD EPYC).", "RPBE single point of a molecule in our DFT code, with a search for lower electronic states (2 atoms): 5 s on 8 vCPUs (AMD EPYC).", "HSE06-D3(BJ) single point of a molecule in our DFT code, with a search for lower electronic states (2 atoms): 11 s on 8 vCPUs (AMD EPYC).", "rev-vdW-DF2 single point in our DFT code, with a search for lower electronic states, 2 runs (144 to 146 atoms): 129 to 401 s each on 16 vCPUs (AMD EPYC, Intel Xeon).", "RPBE single point in our DFT code, with a search for lower electronic states, 2 runs (144 to 146 atoms): 130 to 147 s each on 16 vCPUs (AMD EPYC).", "HSE06-D3(BJ) single point in our DFT code, with a search for lower electronic states (146 atoms): 37 s on one H100.", "HSE06-D3(BJ) single point in our DFT code, with a search for lower electronic states (144 atoms): 38 s on one H200.", "r²SCAN+rVV10 force constants by finite differences in our DFT code, 2 runs (144 to 146 atoms): 1,042 to 2,647 s each on 16 vCPUs (AMD EPYC, Intel Xeon).", "r²SCAN+rVV10 force constants by finite differences in our DFT code (2 atoms): 20 s on 8 vCPUs (AMD EPYC)."]}